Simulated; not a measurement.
{"formula": "LuIr", "space_group": "Pm-3m", "property": "relaxed structure and ground state", "method": {"name": "r²SCAN+D3", "program": "dft", "in_general": "The crystal is relaxed with density functional theory in a plane-wave PAW code, using r²SCAN+D3, with spin. That is r²SCAN, a meta-GGA functional, with the D3(BJ) correction for dispersion forces. DFT starts from a learned potential's guess (PET-MAD or PET-OMat) where that lies near the starting structure, and from the starting structure too where the guess goes far. A few collinear magnetic orders are tried wherever a moment survives, and the relaxation keeps the starting symmetry unless such an order lowers it. All this is at 0 K, for perfectly ordered crystals, without zero-point energy, spin–orbit coupling or a Hubbard U. D3 adds an attraction between pairs of atoms, whose strength goes by their elements and their numbers of neighbours. It is used with Becke–Johnson damping and without its three-body term. D4 has one, but its pair terms differ too, since they depend on charges and have other fitted numbers. In the binding between layers, chains or molecules, that difference outweighed the triples in about half of 38 crystals that we compared. For some elements the pairs' strength can change abruptly with the number of neighbours, which put steps of up to 75 meV per atom in the energies of their measured crystals as we scaled the cells. Such steps turned up with Cr, Mn, Fe, Co, Ni, Ge, Mo, Tc, Ru, Pd, In, Sn, W, Re, Tl and Pb, though seldom with some of them."}, "values": {"volume_Å3_per_atom": 18.29, "density_g_per_cm3": 16.67, "formation_energy_eV_per_atom": -1.021, "band_gap_eV": 0.0, "magnetic_order": "none"}, "structure": {"cell": {"a": 3.319}, "sites": [["Lu", "1a", 0, 0, 0], ["Ir", "1b", 0.5, 0.5, 0.5]], "relaxed_in": "r²SCAN+D3", "starting_structure": "a measured one from the Crystallography Open Database", "before_relaxation": {"space_group": "Pm-3m", "cell": {"a": 3.332}, "sites": [["Lu", "1a", 0, 0, 0], ["Ir", "1b", 0.5, 0.5, 0.5]]}}, "measured": ["Measured at an unlisted temperature: a = 3.332 Å (Dwight et al., Acta Crystallographica 18, 835, 1965; COD 2310895). The relaxed volume is 1.2% smaller."], "notes_on_the_results": {"notes": ["Relaxed LuIr: space group Pm-3m, 2 atoms in the primitive cell, 18.29 Å³ per atom, 16.67 g/cm³", "Neighbours: Lu has 8 Ir at 2.87 Å and 6 Lu at 3.32 Å. Ir has 8 Lu at 2.87 Å and 6 Ir at 3.32 Å.", "Formation energy: −1.021 eV per atom, from hcp Lu (space group P6_3/mmc, ferromagnetic in r²SCAN+D3, unlike the real metal; the moments lower it by about 25 meV per atom) and fcc Ir (space group Fm-3m).", "Magnetism: no moments. Weak ones appear on a coarse mesh of k-points, but not on the finest.", "Band gap (r²SCAN+D3): none, so it is a metal. The density of states at the Fermi level, averaged over about 0.1 eV, is 0.31 per eV per atom."]}, "run_times": {"this_calculation": ["r²SCAN+D3 single point, 4 runs (2 atoms): from 3 s to 10 s (both of those: 1,458 k-points, spin-polarised, light settings) on 4 vCPUs (AMD EPYC), summing to 22 s.", "r²SCAN+D3 relaxation, 5 runs (2 atoms): from 24 s (5,488 k-points, 4 steps) to 79 s (5,488 k-points, spin-polarised, 4 steps) on 4 vCPUs, summing to 4.8 min.", "r²SCAN+D3 single point with band energies (2 atoms, 1,372 k-points, bands at 204 k-points): 3 s on 4 vCPUs (AMD EPYC).", "s-dftd3, D3 dispersion energies at several volumes (2 atoms): 1 s on 4 vCPUs (AMD EPYC).", "Together these used 21 vCPU-minutes."]}}